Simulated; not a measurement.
{"material": "amorphous SiO₂/largely crystalline HfO₂ with an oxide layer of 75% P and 25% Dy", "family": "dipole layers between amorphous silica and largely crystalline hafnia", "design": {"dopant": "Dy", "codopant": "P", "share": 75}, "added_cations_1e14_per_cm2": {"Dy": 1.81, "P": 5.44}, "method": "Learned potentials made this structure. NEP89 quenched the two films, and PET-MAD relaxed them, and then, with every mass set to 25 u, melted the middle of the stack at 5000 K, held it at 3200 K for 4.5 ps, cooled it to 1400 K in 9 ps and then to 100 K, and relaxed it. r²SCAN in our DFT code at 500 eV (PAW, Γ point, dipole correction) then relaxed it for up to 12 steps, towards 0.12 eV/Å. Atoms tagged 0 stayed where the potentials put them, and those tagged 2 moved as one body. The undoped stacks' and crystalline oxides' values were calculated beforehand in our DFT code, with the same PAW files. A threshold shift is the vacuum step of a blank, which is the same stack with a layer of HfO₂, less this stack's. The learned potential is poor for open 4f shells, so it melted Y in place of Dy, and only the DFT relaxation tells the two apart. There Dy is trivalent, with its 4f electrons held in the core, so their levels are left out of the gap. In trials with P alone, no chain of bonds joined the silica to the hafnia in 3 of 16 cells. The shift of such a cell is that of two separate faces with the oxide between them, and not of a bonded gate stack.", "check_against_measurements": "This method missed its check: for six elements, differences between mean shifts were 0.32 V off, where 0.25 was allowed and predicting no change gives 0.44. That supports a large change's direction, and not its size. The other quantities are unchecked. Measured with Dy alone, in other stacks: about −0.25 V from a 1 nm cap, of which an unknown share reached the interface (Van Elshocht et al., Journal of Vacuum Science and Technology B 27, 209, 2009). No measured shift was compared for P.", "limits": "There is no silicon channel, gate metal or fixed charge, and the layer was put at the interface by hand. The potentials have no explicit long-range electrostatics. PET-MAD's energies favour large dipoles more than r²SCAN's do, so it probably exaggerates differences between layers. The slab's free faces can set its gap. The melt's height is fixed by an assumed volume for each oxide, which the added thickness mostly repeats.", "note": "This is one small glass. Its step scatters from glass to glass by 0.6 to 1.2 V, depending on the layer, so only the mean of many is a prediction. A state's shares are as our DFT code divides it among the atoms, and another division would give other shares.", "caution": "Some of these results are doubtful; see the notes after them.", "zero_of_the_shifts": "The blank only adds HfO₂ to HfO₂, which should shift nothing, yet its vacuum step lies 0.26 ± 0.05 V from that of the stack with no layer, for an unknown cause. So the zero of these shifts is unsure by about that much, and those from the blank were mostly more negative than the measured ones.", "threshold_shift_of_all_cells_V": {"mean": -0.463, "standard_error": 0.103, "cells": 126, "mean_from_the_stack_with_no_layer": -0.189}, "r2SCAN": {"vacuum_step_hafnia_less_silica_eV": 1.381, "slab_gap_eV": 2.747, "highest_filled_state_shares": {"O": 0.95, "Si": 0.0, "Hf": 0.04, "P": 0.0, "Dy": 0.0}, "lowest_empty_state_shares": {"O": 0.65, "Si": 0.34, "Hf": 0.0, "P": 0.0, "Dy": 0.0}, "threshold_shift_V": -2.266, "largest_force_left_eV_per_angstrom": 0.071, "dopants": {"Dy": {"effective_coordination_number": 5.78, "oxygen_bond_angstrom": 2.284, "share_of_its_oxygens_on_Si": 0.08, "share_of_its_oxygens_on_Hf": 0.38}, "P": {"effective_coordination_number": 3.9, "oxygen_bond_angstrom": 1.535, "share_of_its_oxygens_on_Si": 0.18, "share_of_its_oxygens_on_Hf": 0.41}}, "Si_O_Si_bridges": 44, "oxygens_on_one_Si": 7, "O_O_bonds": 0}, "structure_from_the_learned_potentials": {"cell_angstrom": [10.5, 10.5, 30.0], "elements": "O Si O O O O Si O O O Si O O Si O O Si Si Si O O Si O O O Si Si O Si O O O Si O O Si Si O O Si O Si O Si O O O O Si Si O O Si O O Si O O Si O O O O O O O Si O O O Si O O O Hf O O O O O Hf O O Hf O O Hf O O O Hf O O O Hf O O O Hf O Hf O O O O O O O O O O O Hf O O Hf Hf Hf O O Hf O O Hf Hf Hf Hf Hf Hf Hf O O O Hf Hf Hf O O O O O O Hf O O O O O O O O O O O O P P O O O O Dy Dy P P O P O P O", "tags": "01001000101100110111010010110011010010011000100000010010000101110110111111221222111211221221211221211122211212222211212222212122211111112111121211111111111111111111111111", "positions_angstrom": [[7.891, 5.193, 6.322], [9.305, 1.949, 10.495], [6.822, 0.282, 8.052], [1.609, 0.13, 8.002], [1.887, 1.493, 10.267], [0.536, 1.276, 5.88], [8.693, 3.921, 6.986], [8.406, 7.182, 8.023], [5.327, 9.34, 13.055], [0.491, 7.145, 7.915], [8.973, 4.71, 10.08], [7.839, 1.833, 9.86], [2.058, 3.404, 5.372], [9.74, 7.282, 8.962], [9.82, 6.071, 10.039], [5.936, 9.593, 10.405], [4.563, 2.6, 8.26], [6.191, 8.01, 12.921], [3.51, 4.741, 11.401], [7.576, 5.004, 10.798], [5.439, 8.671, 7.755], [0.066, 8.45, 11.297], [3.94, 5.146, 5.233], [1.858, 6.798, 5.642], [3.172, 5.024, 9.814], [4.308, 0.776, 5.932], [6.134, 5.691, 10.818], [1.284, 7.561, 10.848], [6.03, 9.64, 8.905], [7.02, 7.79, 5.849], [3.009, 8.78, 12.238], [2.997, 6.09, 12.162], [7.302, 1.797, 8.318], [9.651, 8.586, 9.96], [4.41, 7.724, 5.487], [0.564, 7.515, 6.319], [3.858, 9.998, 12.9], [9.622, 7.086, 5.691], [4.414, 2.258, 5.183], [3.232, 1.963, 11.025], [9.348, 1.161, 11.957], [1.221, 1.483, 8.804], [6.127, 2.892, 8.358], [3.434, 6.524, 5.969], [5.123, 4.683, 11.58], [3.928, 3.719, 7.306], [5.436, 10.142, 5.574], [4.317, 1.161, 7.523], [8.194, 6.815, 6.443], [3.628, 3.622, 5.717], [8.135, 2.38, 7.034], [1.624, 2.978, 16.349], [0.884, 2.815, 6.301], [3.536, 6.479, 7.579], [10.167, 1.37, 9.258], [1.424, 10.497, 6.38], [8.848, 4.271, 8.547], [2.868, 0.084, 5.644], [5.616, 8.594, 6.138], [9.695, 3.482, 10.857], [0.703, 9.109, 6.062], [6.152, 7.11, 11.585], [2.909, 3.323, 11.881], [3.867, 0.792, 11.891], [10.112, 3.799, 6.213], [4.159, 2.428, 9.792], [3.995, 6.236, 9.078], [1.507, 2.741, 7.817], [5.588, 5.925, 9.289], [3.22, 10.393, 14.274], [2.816, 7.496, 11.344], [3.687, 7.549, 9.983], [6.464, 3.468, 20.398], [3.0, 8.632, 20.901], [10.104, 0.602, 23.288], [8.357, 9.986, 23.001], [8.983, 8.591, 18.589], [6.605, 9.664, 24.812], [8.356, 7.262, 22.808], [8.352, 2.013, 22.801], [6.917, 4.447, 18.638], [6.207, 0.468, 17.376], [5.015, 8.963, 19.337], [4.854, 8.517, 24.39], [0.558, 6.348, 19.007], [6.563, 1.024, 21.17], [1.353, 8.518, 24.393], [1.353, 4.74, 23.003], [8.37, 5.942, 19.149], [4.854, 9.987, 22.998], [8.353, 3.264, 24.387], [3.15, 3.325, 20.643], [8.355, 4.738, 23.001], [8.568, 3.356, 18.962], [8.416, 7.38, 20.703], [3.105, 1.971, 24.757], [3.109, 7.223, 24.766], [10.195, 3.269, 20.973], [6.604, 5.851, 23.292], [3.248, 0.8, 21.153], [10.168, 10.078, 19.55], [9.567, 9.948, 13.866], [4.852, 4.739, 23.002], [6.601, 7.223, 24.76], [6.603, 1.972, 24.755], [3.091, 6.115, 21.205], [2.75, 4.793, 17.618], [4.85, 7.264, 22.806], [3.142, 7.022, 18.853], [4.852, 2.013, 22.801], [10.1, 1.97, 24.76], [1.353, 9.988, 23.0], [3.104, 0.602, 23.286], [1.351, 7.266, 22.811], [6.85, 8.238, 17.138], [10.019, 4.706, 19.614], [8.355, 8.516, 24.392], [4.853, 2.316, 20.783], [3.103, 9.664, 24.813], [1.35, 2.015, 22.803], [4.852, 3.264, 24.387], [10.106, 9.663, 24.816], [10.101, 7.221, 24.769], [1.406, 7.283, 20.583], [10.103, 5.854, 23.295], [1.495, 2.268, 20.694], [1.352, 3.266, 24.389], [6.606, 0.601, 23.285], [3.103, 5.854, 23.294], [7.009, 9.541, 18.672], [7.232, 8.872, 20.531], [1.141, 7.754, 16.604], [9.988, 0.791, 21.165], [6.145, 6.81, 16.115], [4.69, 7.265, 20.651], [8.276, 2.028, 20.617], [6.603, 4.412, 24.815], [6.518, 6.356, 21.118], [5.908, 2.955, 17.679], [10.121, 5.986, 21.234], [4.252, 6.422, 16.642], [10.103, 4.411, 24.817], [3.235, 10.02, 19.51], [3.102, 4.412, 24.817], [0.161, 4.893, 16.998], [0.565, 10.189, 16.877], [7.281, 5.404, 16.8], [10.238, 8.555, 20.883], [9.938, 7.765, 12.663], [0.523, 9.928, 11.838], [6.039, 7.035, 14.175], [7.712, 8.655, 13.004], [0.761, 1.232, 13.679], [8.412, 0.584, 19.15], [4.971, 5.489, 18.843], [1.497, 9.039, 17.298], [9.028, 8.448, 13.736], [1.426, 0.762, 19.358], [4.15, 1.665, 16.481], [1.351, 8.853, 18.881], [2.928, 9.635, 17.245], [9.594, 6.927, 17.263], [2.21, 0.948, 15.74], [3.74, 5.942, 18.001], [10.367, 0.404, 12.863], [4.502, 1.295, 18.944], [5.208, 1.599, 17.535], [1.05, 3.475, 18.794], [1.346, 4.022, 17.37], [9.0, 7.741, 15.033]]}, "structure_after_r2SCAN": {"cell_angstrom": [10.5, 10.5, 30.0], "elements": "O Si O O O O Si O O O Si O O Si O O Si Si Si O O Si O O O Si Si O Si O O O Si O O Si Si O O Si O Si O Si O O O O Si Si O O Si O O Si O O Si O O O O O O O Si O O O Si O O O Hf O O O O O Hf O O Hf O O Hf O O O Hf O O O Hf O O O Hf O Hf O O O O O O O O O O O Hf O O Hf Hf Hf O O Hf O O Hf Hf Hf Hf Hf Hf Hf O O O Hf Hf Hf O O O O O O Hf O O O O O O O O O O O O P P O O O O Dy Dy P P O P O P O", "tags": "01001000101100110111010010110011010010011000100000010010000101110110111111221222111211221221211221211122211212222211212222212122211111112111121211111111111111111111111111", "positions_angstrom": [[7.891, 5.193, 6.322], [9.3, 1.975, 10.476], [6.822, 0.282, 8.052], [1.609, 0.13, 8.002], [1.876, 1.573, 10.261], [0.536, 1.276, 5.88], [8.693, 3.921, 6.986], [8.406, 7.182, 8.023], [5.327, 9.481, 13.035], [0.491, 7.145, 7.915], [8.981, 4.733, 10.078], [7.835, 1.853, 9.848], [2.058, 3.404, 5.372], [9.74, 7.282, 8.962], [9.858, 6.073, 10.025], [5.908, 9.637, 10.401], [4.563, 2.6, 8.26], [6.244, 8.188, 12.884], [3.54, 4.806, 11.412], [7.591, 5.069, 10.778], [5.439, 8.671, 7.755], [0.074, 8.548, 11.264], [3.94, 5.146, 5.233], [1.858, 6.798, 5.642], [3.228, 5.049, 9.808], [4.308, 0.776, 5.932], [6.175, 5.817, 10.832], [1.292, 7.661, 10.817], [6.03, 9.64, 8.905], [7.02, 7.79, 5.849], [3.026, 8.805, 12.282], [2.95, 6.132, 12.141], [7.302, 1.797, 8.318], [9.649, 8.611, 9.92], [4.41, 7.724, 5.487], [0.564, 7.515, 6.319], [3.827, 10.074, 12.929], [9.622, 7.086, 5.691], [4.414, 2.258, 5.183], [3.229, 2.01, 11.028], [9.316, 1.187, 11.917], [1.221, 1.483, 8.804], [6.127, 2.892, 8.358], [3.434, 6.524, 5.969], [5.15, 4.832, 11.605], [3.928, 3.719, 7.306], [5.436, 10.142, 5.574], [4.317, 1.161, 7.523], [8.194, 6.815, 6.443], [3.628, 3.622, 5.717], [8.135, 2.38, 7.034], [1.51, 3.233, 16.304], [0.884, 2.815, 6.301], [3.536, 6.479, 7.579], [10.161, 1.378, 9.239], [1.424, 10.497, 6.38], [8.848, 4.271, 8.547], [2.868, 0.084, 5.644], [5.616, 8.594, 6.138], [9.7, 3.502, 10.839], [0.703, 9.109, 6.062], [6.261, 7.249, 11.556], [2.964, 3.377, 11.878], [3.84, 0.812, 11.849], [10.112, 3.799, 6.213], [4.16, 2.446, 9.784], [4.017, 6.282, 9.088], [1.507, 2.741, 7.817], [5.617, 6.018, 9.294], [3.144, 10.521, 14.253], [2.809, 7.555, 11.357], [3.682, 7.589, 9.988], [6.285, 3.767, 20.332], [2.82, 8.942, 20.802], [9.942, 0.89, 23.207], [8.195, 10.274, 22.92], [8.814, 8.898, 18.494], [6.443, 9.952, 24.732], [8.193, 7.551, 22.728], [8.19, 2.301, 22.72], [6.758, 4.782, 18.628], [6.098, 0.84, 17.339], [4.848, 9.294, 19.24], [4.692, 8.805, 24.309], [0.391, 6.648, 18.922], [6.395, 1.312, 21.069], [1.191, 8.807, 24.312], [1.191, 5.028, 22.922], [8.234, 6.242, 19.096], [4.691, 10.275, 22.917], [8.191, 3.552, 24.306], [2.984, 3.628, 20.612], [8.192, 5.026, 22.92], [8.398, 3.663, 18.911], [8.254, 7.678, 20.641], [2.943, 2.26, 24.676], [2.946, 7.511, 24.685], [10.045, 3.561, 20.905], [6.442, 6.14, 23.211], [3.096, 1.094, 21.054], [10.006, 10.382, 19.474], [9.664, 10.074, 13.846], [4.689, 5.027, 22.921], [6.438, 7.512, 24.68], [6.441, 2.26, 24.674], [2.948, 6.43, 21.108], [2.61, 5.106, 17.498], [4.688, 7.552, 22.725], [2.958, 7.349, 18.731], [4.689, 2.301, 22.72], [9.938, 2.258, 24.679], [1.191, 10.276, 22.92], [2.941, 0.89, 23.205], [1.188, 7.554, 22.73], [6.665, 8.574, 17.021], [9.872, 4.987, 19.55], [8.193, 8.804, 24.311], [4.677, 2.611, 20.713], [2.94, 9.953, 24.732], [1.188, 2.303, 22.722], [4.69, 3.552, 24.306], [9.943, 9.951, 24.736], [9.939, 7.509, 24.688], [1.244, 7.578, 20.509], [9.941, 6.142, 23.214], [1.34, 2.557, 20.63], [1.19, 3.554, 24.308], [6.443, 0.889, 23.204], [2.94, 6.142, 23.213], [6.857, 9.853, 18.589], [7.042, 9.142, 20.437], [0.955, 8.069, 16.513], [9.832, 1.088, 21.082], [6.011, 7.082, 16.08], [4.534, 7.587, 20.578], [8.109, 2.315, 20.545], [6.441, 4.7, 24.734], [6.347, 6.624, 21.009], [5.739, 3.326, 17.59], [9.969, 6.28, 21.149], [4.072, 6.771, 16.51], [9.941, 4.699, 24.736], [3.071, 10.321, 19.418], [2.94, 4.7, 24.736], [0.023, 5.153, 16.919], [0.431, 10.514, 16.75], [7.192, 5.747, 16.779], [10.072, 8.853, 20.795], [9.918, 7.895, 12.619], [0.549, 10.032, 11.77], [6.109, 7.206, 14.119], [7.741, 8.91, 12.937], [0.802, 1.417, 13.527], [8.257, 0.883, 19.078], [4.823, 5.845, 18.695], [1.322, 9.346, 17.206], [9.031, 8.613, 13.695], [1.257, 1.07, 19.267], [4.071, 1.964, 16.335], [1.175, 9.162, 18.778], [2.762, 9.938, 17.151], [9.437, 7.185, 17.232], [2.145, 1.202, 15.71], [3.572, 6.286, 17.877], [10.407, 0.515, 12.809], [4.305, 1.654, 18.822], [5.075, 1.953, 17.455], [0.942, 3.785, 18.734], [1.218, 4.304, 17.3], [8.945, 7.908, 14.975]]}, "notes_on_the_results": {"known_limit": "Where our DFT code holds a lanthanide's 4f shell in the core, it uses pslibrary's PAW files with an added f projector. That projector was set by agreement with VASP, so a repeat in VASP isn't wholly independent. "}, "run_times": ["melt and quench of 2 cells with the learned potential PET-MAD, 64 runs (170 atoms): 3,767 to 6,128 s each on 4 vCPUs (AMD EPYC).", "r²SCAN relaxation in our DFT code, 128 runs (170 atoms): 126 to 942 s each on 16 vCPUs (AMD EPYC, Intel Xeon).", "HSE06 single point in our DFT code, 4 runs (170 atoms): 458 to 932 s each on 16 vCPUs (AMD EPYC, Intel Xeon)."]}